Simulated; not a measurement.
{"formula": "NaSc(BH4)4", "space_group": "Cmcm", "property": "electric field gradients and quadrupole couplings", "method": {"name": "r²SCAN", "program": "dft", "known_error": "In our tests on 74 crystals, 83 quadrupole couplings of various elements lay typically 10% from the measured ones, and within 25% four times in five, though small ones can be far off."}, "notes": ["The gradients are for atoms at rest. Vzz is the tensor's principal value of largest size. A coupling is the size of eQVzz/h, for the isotope's tabulated quadrupole moment Q (Stone, IAEA, INDC(NDS)-0833, 2021). A site's number counts its element's sites in the structure's order.", "Our tests had no ²H.", "The remaining notes are on the crystal's structure and ground state.", "The gap in r²SCAN is typically 20 to 30% too narrow, by our tests."], "structure": {"cell": {"a": 8.065, "b": 11.863, "c": 8.91}, "sites": [["Na", "4a", 0, 0, 0], ["Sc", "4c", 0, 0.35, 0.25], ["B", "8f", 0, 0.2386, 0.0387], ["B", "8g", 0.2347, 0.4632, 0.25], ["H", "8f", 0, 0.1835, 0.5737], ["H", "8f", 0, 0.3395, 0.0078], ["H", "8g", 0.1411, 0.019, 0.25], ["H", "8g", 0.2345, 0.8618, 0.25], ["H", "16h", 0.1226, 0.2217, 0.1182], ["H", "16h", 0.1486, 0.4826, 0.1394]], "relaxed_in": "r²SCAN", "starting_structure": "a calculated one from the Materials Project"}, "values": {"sites": {"Na": {"Vzz_1e21_V_per_m2": -0.82, "asymmetry": 0.5, "isotope": "23Na", "quadrupole_coupling_size_MHz": 2.07, "highest_NQR_line_MHz": 1.08}, "Sc": {"Vzz_1e21_V_per_m2": 0.43, "asymmetry": 0.03, "isotope": "45Sc", "quadrupole_coupling_size_MHz": 2.28, "highest_NQR_line_MHz": 0.489}, "B1": {"Vzz_1e21_V_per_m2": -0.68, "asymmetry": 0.13, "Vzz_axis": "towards a neighbouring H", "isotope": "11B", "quadrupole_coupling_size_MHz": 0.664, "highest_NQR_line_MHz": 0.333}, "B2": {"Vzz_1e21_V_per_m2": -0.44, "asymmetry": 0.03, "Vzz_axis": "towards a neighbouring H", "isotope": "11B", "quadrupole_coupling_size_MHz": 0.433, "highest_NQR_line_MHz": 0.216}, "H1": {"Vzz_1e21_V_per_m2": 1.99, "asymmetry": 0.07, "isotope": "2H", "quadrupole_coupling_size_MHz": 0.138, "highest_NQR_line_MHz": 0.106}, "H2": {"Vzz_1e21_V_per_m2": 1.66, "asymmetry": 0.21, "isotope": "2H", "quadrupole_coupling_size_MHz": 0.115, "highest_NQR_line_MHz": 0.092}, "H3": {"Vzz_1e21_V_per_m2": 1.97, "asymmetry": 0.08, "isotope": "2H", "quadrupole_coupling_size_MHz": 0.136, "highest_NQR_line_MHz": 0.105}, "H4": {"Vzz_1e21_V_per_m2": 1.62, "asymmetry": 0.24, "isotope": "2H", "quadrupole_coupling_size_MHz": 0.112, "highest_NQR_line_MHz": 0.091}, "H5": {"Vzz_1e21_V_per_m2": 1.6, "asymmetry": 0.23, "isotope": "2H", "quadrupole_coupling_size_MHz": 0.11, "highest_NQR_line_MHz": 0.089}, "H6": {"Vzz_1e21_V_per_m2": 1.66, "asymmetry": 0.2, "isotope": "2H", "quadrupole_coupling_size_MHz": 0.114, "highest_NQR_line_MHz": 0.092}}}, "ground_state": {"method": "r²SCAN", "program": "dft", "energy_above_hull_meV_per_atom": 0, "magnetic_order": "none"}, "notes_on_the_results": {"notes": ["By Löwdin's projections, B1's p orbital along the axis of Vzz holds 1.04 electrons, and the two across it 0.87 each on average; B2's p orbital along the axis of Vzz holds 1.02 electrons, and the two across it 0.89 each on average. These counts move charge from anions to cations, so they compare only between sites with like neighbours, and to about 0.03 electron. In our tests an imbalance of under 0.2 electron followed the gradient poorly."]}, "run_times": {"this_property": ["r²SCAN single point with electric field gradients (44 atoms, 108 k-points): 6 s on 16 vCPUs (AMD EPYC).", "r²SCAN single point (44 atoms, 108 k-points): 9 s on 16 vCPUs (AMD EPYC).", "Together these used 4.0 vCPU-minutes."]}}